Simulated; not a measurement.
{"formula": "La4As3", "space_group": "R-3m", "property": "magnetic ground state among collinear orders", "method": {"name": "r²SCAN+rVV10", "program": "dft", "known_error": "On metals with no moment on V to Ni or in an f shell in our tests, it told rightly whether a magnet has a net moment or is an antiferromagnet in 4 of 7, gave moments to 7 of 18 that have no magnetic order, and made weak magnets' moments several times too large. Its competing phases and elements may have used any of our builds. Put on one zero, their energies agreed within 0.13 meV per atom in nine of ten, but about one magnetic run in fifty ended in another state."}, "notes": ["The moments are spins alone, and a site's is that within a sphere whose radius is about 0.4 of its atom's shortest bond.", "A label such as La1 counts that element's sites, in the structure's order."], "caution": "Some of these results are doubtful; see the notes after them.", "structure": {"cell": {"a": 4.336, "c": 41.684}, "sites": [["La", "6c", 0, 0, 0.1255], ["La", "6c", 0, 0, 0.375], ["As", "3a", 0, 0, 0], ["As", "6c", 0, 0, 0.2467]], "relaxed_in": "r²SCAN+rVV10", "starting_structure": "a guess, made by putting other elements into a known structure and scaling its cell"}, "values": {"magnetic_order": "antiferromagnetic", "kind_of_order_is_decided_in_this_method": true, "net_moment_μB_per_formula_unit": 0.0, "site_moments_μB": {"La1": [0.09, -0.09]}, "list_of_orders": [{"order": "the ground state's order", "energy_meV_per_magnetic_atom": -21}, {"order": "no moments", "energy_meV_per_magnetic_atom": 0}]}, "ground_state": {"method": "r²SCAN+rVV10", "program": "dft", "energy_above_hull_meV_per_atom": 56}, "notes_on_the_results": {"notes": ["By their coarse meshes of k-points, the list's energies can be several meV off.", "Another structure of this formula, one from the Materials Project in space group I-43d, lies 35 meV per atom below the crystal.", "Spins are opposed in 1/3 of the La1–La1 pairs at 4.25 Å and in 2/3 at 4.34 Å. The spins form (101) layers 0.9 to 2.8 Å apart, two up and two down. Only some starts reach its moments, and DFT often gives such a metal moments that the real one lacks, so this one's may not be real.", "This is the lowest state found from seven collinear starts. The list's distances and energies, per magnetic atom, are from rougher runs with fewer k-points, on the structure relaxed from parallel spins. With the two compared states relaxed and with the full k-points, this state lies 24 meV per magnetic atom below the state without moments. The atoms that count as magnetic here are half of the La.", "In its magnetic order, a distortion strains the crystal by up to 0.3% and shifts atoms by up to 0.01 Å, which is averaged out in the structure that is given."]}}